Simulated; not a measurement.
{"property": "binding of a point defect to a dislocation", "host": "SiC", "host_structure": "4H", "dislocation": "threading edge (a-type) dislocation", "burgers_vector": "1/3⟨11-20⟩, 3.08 Å long", "line": "[0001]", "glide_plane": "{1-100}", "form": "a bonding from a further search", "defect": "Nb in place of Si", "series": ["Substitutes for Si, and its vacancy, at the threading edge (a-type) dislocation in 4H-SiC, by defect", "Nb in place of Si at the dislocations of 4H-SiC, by dislocation"], "definition": "The defect's energy in the perfect crystal less that at its best place found at the core, each over the same cell without it, so that a positive value means attraction. The defect is defined by the atoms added and removed, and may take any shape. The main value has the Fermi level at the middle of each method's own gap, and on each side the charge that HSE06 makes stable there, among those found. The cores' own bands keep their filling.", "cell": "A periodic cell of 480 atoms, 10.1 Å long along the line, has two straight dislocations of opposite sign. Each lies 14 Å from the nearest other, and the cell was strained to cancel its mean stress, except along the line. One dislocation takes the defect.", "method": "Plane-wave PAW DFT in our DFT code, at 0 K, with no vibrations or spin–orbit coupling. Every run has a cutoff of 330 eV (the middle of its fade, and below the program's default for many elements) and Gaussian smearing of 0.01 eV. r²SCAN relaxed the structures, at its own lattice. The values in HSE06 and a dielectric-dependent r²SCAN hybrid (15.1% exact exchange, which is 1/ε∞ in r²SCAN) are single points on those. Each supercell's energy follows our DFT code's search for lower electronic states, magnetic ones included. The reference is a perfect supercell of 480 atoms with the same length along the line. Forces are under 0.02 eV/Å, at the k-point (¼, ¼, ¼). Charged cells have Kumagai and Oba's correction, with r²SCAN's static permittivity (a mean of 10.0), and the two cells are aligned by the potential at the atoms farthest from the cores. A charge counts only where our own test finds its carriers bound to the defect, and not spread through the cell or along a core. A carrier that only a hybrid's own relaxation would trap is missed.", "search": "At the core the learned potential PET-MAD made 74 relaxations, from unlike sites and from random leaps. At each charge of the main search another learned potential relaxed 54 starts. DFT relaxed 12 structures: the lowest of those and some sites picked for their strain or bonding, and at other charges its own lowest. The perfect crystal was searched likewise, with 6 in DFT.", "known_errors": "This kind of calculation missed its small check against measurements. In Si, r²SCAN binds neutral O 44% and neutral B 90% more strongly than measured, and neutral Au 53% more weakly, though measurements average over sites. A weaker check of sites, mostly against images of nitride alloys, passed with 9 of 10: in eight cases in GaN, AlN and diamond (four from one experiment) r²SCAN puts the solute on the observed side of the core, as its size alone would, and in GaN it picks the dislocation that gathers more Al, but not the one that gathers more Mg. Binding energies in other hosts, and the charge levels, are unchecked. In 15 repeats, a cell with 1.8 times the atoms changed r²SCAN's binding by 0.025 eV (3%) on average, and by up to 0.08 eV (20%) for a charged dopant in GaAs. In 5, a longer line changed it by 0.016 eV (1%) on average. In 29 random cases, two searches from different seeds, one twice as wide and neither with exchanges of atoms, gave main values within 0.05 eV in 25. For a vacancy and an interstitial in SiC they differed by 0.6 and 0.7 eV (19 and 66%). In 6 cases the energy at some charge differed by over 0.1 eV, so the other charges and the levels are less sure. On 67 bindings in 14 semiconductors, r²SCAN in VASP differed by 0.024 eV (2%) on average, and at most by 0.18 eV (43%), for Cu in InP. That leaves out five in which VASP ended in another spin state, and those in which it gave no value. In 58 tests of r²SCAN, PBEsol and RPBE on small cells, these settings gave forces within 0.5% of those at 600 eV with the default cores.", "doubts": ["Some of these results are doubtful; see the notes after them."], "charge": {"at_the_core": 0, "in_the_perfect_crystal": 1}, "binding_energy_eV": {"r²SCAN": 3.78, "HSE06": 3.7, "dielectric-dependent r²SCAN hybrid": 3.8}, "by_charge": {"+1": {"r²SCAN at the core": "3 C at 1.91–2.21 Å, 0.0 μB", "r²SCAN in the perfect crystal": "4 C at 2.02–2.04 Å, 0.0 μB", "binding_eV": {"r²SCAN": 3.3, "HSE06": 3.31}}, "0": {"r²SCAN at the core": "3 C at 1.93–2.28 Å, 1.0 μB", "r²SCAN in the perfect crystal": "4 C at 2.03–2.12 Å, 1.0 μB", "binding_eV": {"r²SCAN": 4.25, "HSE06": 4.21}}, "−1": {"r²SCAN at the core": "2 C at 1.91–2.27 Å, 0.0 μB, but not stable while the clean core is neutral, so the core itself may hold these carriers", "r²SCAN in the perfect crystal": "4 C at 2.09–2.22 Å, 2.0 μB"}, "−2": {"r²SCAN at the core": "5 C at 2.25–2.41 Å, 1.0 μB, but not stable while the clean core is neutral, so the core itself may hold these carriers", "r²SCAN in the perfect crystal": "not calculated"}}, "charge_levels": {"about": "Transitions between the charges that count, in eV above the perfect crystal's valence edge, so with no shallow, hydrogen-like ones. HSE06 has only the charges that r²SCAN makes stable in or near its gap, at the core or in the crystal. The core's are given only within the window in which the clean core stays neutral, as judged by the clean array's bands and by opening or forming a bond to trap two carriers, with like trials of one. Here it's narrowed by a deeper trap, which separate runs found by relaxing a guest's charged form without the guest.", "r²SCAN": {"crystal's_gap": 2.61, "in_the_perfect_crystal": {"+1/0": 1.78, "0/−1": 2.41}, "window": [0.69, 1.22], "at_the_core": {"+1/0": 0.83}, "binding_eV_with_the_Fermi_level_at_the_window's_ends": [3.3, 3.69]}, "HSE06": {"crystal's_gap": 3.14, "in_the_perfect_crystal": {"+1/0": 2.08, "0/−1": 2.81}, "window": [0.97, 1.71], "at_the_core": {"+1/0": 1.18}, "binding_eV_with_the_Fermi_level_at_the_window's_ends": [3.31, 3.84]}}, "by_place": {"about": "r²SCAN's binding at each unlike place that it relaxed, with the charge 0 there and in the perfect crystal. The crystal has hexagonal and cubic sites, and the reference is the lower, so a place of the other sort includes their difference.", "columns": ["x from the core's middle (Å)", "y", "the clean site's volume (% over the crystal's)", "nearest atoms", "binding (eV)"], "rows": [[0.6, -0.6, 36.3, "3 C at 1.93–2.28 Å", 4.25], [-1.3, 0.0, 27.3, "5 C at 2.07–2.42 Å", 3.88], [0.3, 1.3, 14.7, "3 C at 1.94–2.16 Å", 3.59], [-1.1, 2.8, -9.8, "4 C at 1.88–2.04 Å", 0.94], [-5.7, 8.9, 0.4, "4 C at 2.01–2.03 Å", "between the dislocations"], [1.4, 1.0, 13.6, "4 C + 1 Si at 2.00–2.49 Å", 0.09]]}, "structures_in_r²SCAN": {"about": "Of the main states. Atoms are given in Å from the guest, with z along the line, and at the core y normal to {1-100}. The crystal's nearest neighbours are 1.89 Å apart. A Löwdin charge depends on its basis, and suits only a comparison of the two places.", "clean_core": {"period_ang": 10.08, "in_10.08_ang_of_line": {"rings_of_3_4_5_or_7_atoms": {"4": 1, "5": 2, "7": 2}, "atoms_without_their_four_usual_neighbours": {"C bonded to 1 C and 3 Si": 2, "C bonded to 3 Si": 3, "Si bonded to 3 C": 3, "Si bonded to 3 C and 1 Si": 2}}, "shortest_and_longest_bonds_ang": {"Si–C": [1.74, 2.07], "Si–Si": [2.21, 2.21], "C–C": [1.63, 1.63]}, "least_and_greatest_bond_angle_deg": [81, 135]}, "at_the_core": {"ang_from_the_core's_middle": 0.8, "side": "away from the extra half-plane (stretched)", "clean_site's_Voronoi_volume_percent_over_the_crystal's": 36.3, "clean_site's_neighbours": {"C": 3}, "electron's_potential_energy_at_the_clean_site_over_the_far_atoms'_eV": -0.25, "nearest_atoms": "3 C at 1.93–2.28 Å", "ang_off_its_site": 0.64, "host_atoms_that_moved_over_0.3_bonds": 0, "Lowdin_charge_e": 1.07, "moment_added_to_the_cell_muB": 1.0, "guest's_Hirshfeld_moment_muB": 0.16, "atoms": ["Nb 0.00 0.00 0.00", "C 0.50 -0.31 1.83", "C -0.07 -2.08 -0.79", "C 2.06 0.65 -0.73", "C -2.31 0.68 -0.71", "Si -0.18 2.63 -0.16", "C -0.20 2.60 1.64", "Si 0.04 -2.07 2.40", "Si 2.15 0.59 2.37", "Si 1.96 0.62 -2.61", "Si -0.07 -2.03 -2.67", "Si 1.55 -3.00 -0.13"]}, "in_the_perfect_crystal": {"nearest_atoms": "4 C at 2.02–2.04 Å", "ang_off_its_site": 0.07, "host_atoms_that_moved_over_0.3_bonds": 0, "Lowdin_charge_e": 1.23, "moment_added_to_the_cell_muB": 0.0, "charge_correction_eV": 0.1, "atoms": ["Nb 0.00 0.00 0.00", "C 1.67 0.96 -0.60", "C -1.67 0.96 -0.60", "C 0.00 -1.93 -0.60", "C 0.00 0.00 2.04", "C 0.00 0.00 -3.05", "Si 1.58 0.91 -2.49", "Si -1.58 0.91 -2.49", "Si 0.00 -1.82 -2.49", "Si 3.14 -0.01 0.07", "Si 1.56 2.72 0.07", "Si -1.56 2.72 0.07", "Si 1.57 -2.71 0.07", "Si -3.14 -0.01 0.07", "Si -1.58 -2.71 0.07", "Si 0.00 1.81 2.61", "Si 1.57 -0.90 2.60", "Si -1.57 -0.90 2.61"]}}, "notes_on_the_results": {"doubts": ["In r²SCAN the clean cell would itself take up charge at that Fermi level, so the neutral line isn't the true reference there.", "The cell's two cores are bonded differently, and the defect's has more dangling bonds than the other, so a better rebuilt core would probably bind less."]}, "run_times": ["r²SCAN relaxation of the host alone in the dipole's cell, with a search for lower electronic states, in our DFT code (480 atoms): 604 s on 16 vCPUs (AMD EPYC).", "a search of a defect's sites and shapes, with the learned potential PET-MAD, 2 runs (480 atoms): 261 to 356 s each on 16 vCPUs (AMD EPYC).", "r²SCAN relaxation of the defect in the dipole's cell, with a search for lower electronic states, in our DFT code, 12 runs (480 atoms): 25 to 51 s each on one H100.", "relaxations with a learned potential, and not DFT, 7 runs (480 atoms): 6 to 20 s each on one shared H100.", "HSE06 single point of the defect in the dipole's cell, with a search for lower electronic states, in our DFT code, 4 runs (480 atoms): 29 to 101 s each on one H100.", "HSE06 single point of the host alone in the dipole's cell, with a search for lower electronic states, in our DFT code (480 atoms): 24 s on one H200.", "r²SCAN relaxation of carriers that the clean core traps, in the dipole's cell, with a search for lower electronic states, in our DFT code, 13 runs (480 atoms): 650 to 3,974 s each on 16 vCPUs (AMD EPYC, Intel Xeon).", "HSE06 single point of carriers that the clean core traps, in the dipole's cell, with a search for lower electronic states, in our DFT code, 2 runs (480 atoms): 26 to 27 s each on one H200.", "HSE06 single point of carriers that the clean core traps, in the dipole's cell, with a search for lower electronic states, in our DFT code, 4 runs (480 atoms): 965 to 1,802 s each on 16 vCPUs (AMD EPYC, AMD EPYC 9755, Intel Xeon).", "r²SCAN relaxation of the host after the guest has left, in the dipole's cell, with a search for lower electronic states, in our DFT code (480 atoms): 831 s on 16 vCPUs (Intel Xeon).", "dielectric-dependent r²SCAN hybrid single point of the defect in the dipole's cell, with a search for lower electronic states, in our DFT code (480 atoms): 43 s on one H100.", "dielectric-dependent r²SCAN hybrid single point of the host alone in the dipole's cell, with a search for lower electronic states, in our DFT code (480 atoms): 31 s on one H200.", "r²SCAN relaxation of the host alone in the perfect supercell, with a search for lower electronic states, in our DFT code (480 atoms): 204 s on 16 vCPUs (AMD EPYC).", "r²SCAN relaxation of the defect in the perfect supercell, with a search for lower electronic states, in our DFT code, 6 runs (480 atoms): 19 to 89 s each on one H100.", "HSE06 single point of the defect in the perfect supercell, with a search for lower electronic states, in our DFT code, 3 runs (480 atoms): 25 to 45 s each on one H100.", "HSE06 single point of the host alone in the perfect supercell, with a search for lower electronic states, in our DFT code (480 atoms): 27 s on one H100.", "dielectric-dependent r²SCAN hybrid single point of the defect in the perfect supercell, with a search for lower electronic states, in our DFT code (480 atoms): 32 s on one H100.", "dielectric-dependent r²SCAN hybrid single point of the host alone in the perfect supercell, with a search for lower electronic states, in our DFT code (480 atoms): 33 s on one H100."]}